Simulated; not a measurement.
{"formula": "CaCuSi4O10", "space_group": "P4/ncc", "property": "magnetic ground state among collinear orders", "method": {"name": "r²SCAN", "program": "dft", "known_error": "On insulators without a U in our tests, it told rightly whether a magnet has a net moment or is an antiferromagnet in 124 of 135, missed measured ordered moments by 0.4 μB on average, and gave an order to 9 of 22 that really have none. Its competing phases and elements may have used one too. Put on one zero, their energies agreed within 0.13 meV per atom in nine of ten, but about one magnetic run in fifty ended in another state."}, "notes": ["The moments are spins alone, and a site's is that within a sphere whose radius is about 0.4 of its atom's shortest bond.", "A label such as O3 counts that element's sites, in the structure's order."], "caution": "Some of these results are doubtful; see the notes after them.", "values": {"magnetic_order": "ferromagnetic", "kind_of_order_is_decided_in_this_method": false, "net_moment_μB_per_formula_unit": 1.0, "magnetisation_T": 0.058, "site_moments_μB": {"Cu": 0.71, "O3": 0.06}, "list_of_orders": [{"order": "spins opposed in half of the Cu–Cu pairs at 5.73 Å, half at 7.25 Å and all at 7.31 Å", "energy_meV_per_magnetic_atom": -0.1}, {"order": "spins opposed in half of the Cu–Cu pairs at 5.73 Å, half at 7.25 Å and half at 7.31 Å", "energy_meV_per_magnetic_atom": 0.0}, {"order": "spins opposed in none of the Cu–Cu pairs at 5.73 Å, all at 7.25 Å and none at 7.31 Å", "energy_meV_per_magnetic_atom": 0.0}, {"order": "parallel spins", "energy_meV_per_magnetic_atom": 0}, {"order": "spins opposed in all of the Cu–Cu pairs at 5.73 Å, all at 7.25 Å and none at 7.31 Å", "energy_meV_per_magnetic_atom": 0.0}]}, "structure": {"origin_choice": 2, "cell": {"a": 7.306, "c": 15.155}, "sites": [["Ca", "4b", 0.75, 0.25, 0], ["Cu", "4c", 0.25, 0.25, 0.082], ["Si", "16g", 0.0022, 0.0731, 0.3531], ["O", "8f", 0.5391, 0.4609, 0.25], ["O", "16g", 0.003, 0.7072, 0.6258], ["O", "16g", 0.0068, 0.1486, 0.0816]], "relaxed_in": "r²SCAN", "starting_structure": "a measured one from the Crystallography Open Database"}, "ground_state": {"method": "r²SCAN", "program": "dft", "energy_above_hull_meV_per_atom": 12}, "notes_on_the_results": {"notes": ["By their coarse meshes of k-points, the list's energies can be several meV off.", "The lowest orders that were compared lie within 1 meV per magnetic atom of each other, so in this method the crystal would order only below about 10 K, if at all, unless other pairs of spins couple more strongly.", "The magnetic order is undecided, since the lowest states are too close to rank with confidence. One of them has opposed spins and no net moment, and the values are for another.", "This is the lowest state found from nine collinear starts. The list's distances and energies, per Cu, are from rougher runs with fewer k-points, on the structure relaxed from parallel spins. The differences below zero are too small for those runs to tell, and weren't followed up. In the rougher runs, an opposed order at −0.1 meV per Cu has a gap in r²SCAN that is 0.07 eV wider than parallel spins'. The list leaves out further states, from 0.0 up.", "Without a U, the gap in r²SCAN of a compound with moments on an open d shell can be several times too narrow."]}}